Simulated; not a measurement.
{"formula": "Mn10Ge3Si3", "space_group": "P-62m", "property": "electric field gradients and quadrupole couplings", "method": {"name": "r²SCAN", "program": "dft", "known_error": "In our tests on 74 crystals, none a known magnet or with a U, 83 quadrupole couplings lay typically 10% from the measured ones, but small ones can be far off, and in four salts with nearly degenerate d orbitals Fe's Mössbauer splittings were mostly 1.6 to 3 times too large."}, "notes": ["The gradients are for atoms at rest. Vzz is the tensor's principal value of largest size. A coupling is the size of eQVzz/h, for the isotope's tabulated quadrupole moment Q (Stone, IAEA, INDC(NDS)-0833, 2021). A site's number counts its element's sites in the structure's order.", "The gradients are those of the magnetic state, whose order, uneven filling of the orbitals or slight distortion can give a site a gradient or an asymmetry that the structure's symmetry forbids. Where it makes a site's atoms differ, the largest is given. An NQR line leaves out the hyperfine field of that order, which would split it.", "The remaining notes are on the crystal's structure and ground state.", "r²SCAN can give a metal moments that are too large, or that the real one lacks, and can choose the wrong order.", "r²SCAN's large moments on Mn made several metals' volumes over 5% too large in our tests."], "caution": "Some of these results are doubtful; see the notes after them.", "values": {"sites": {"Mn1": {"Vzz_1e21_V_per_m2": -1.59, "asymmetry": 0.15, "Vzz_axis": "at right angles to c (towards a neighbouring Ge)", "isotope": "55Mn", "quadrupole_coupling_size_MHz": 12.7, "highest_NQR_line_MHz": 3.79}, "Mn2": {"Vzz_1e21_V_per_m2": -2.5, "asymmetry": 0.52, "Vzz_axis": "at right angles to c (towards a neighbouring Si)", "isotope": "55Mn", "quadrupole_coupling_size_MHz": 20.0, "highest_NQR_line_MHz": 5.72}, "Mn3": {"Vzz_1e21_V_per_m2": -6.0, "asymmetry": 0.0, "Vzz_axis": "along c (towards a neighbouring Mn)", "isotope": "55Mn", "quadrupole_coupling_size_MHz": 47.8, "highest_NQR_line_MHz": 14.4}, "Ge": {"Vzz_1e21_V_per_m2": 8.73, "asymmetry": 0.76, "isotope": "73Ge", "quadrupole_coupling_size_MHz": 41.4, "highest_NQR_line_MHz": 6.56}, "Si": {"Vzz_1e21_V_per_m2": 3.34, "asymmetry": 0.82}}}, "structure": {"cell": {"a": 7.067, "c": 4.914}, "sites": [["Mn", "3f", 0.2417, 0, 0], ["Mn", "3g", 0.7566, 0, 0.5], ["Mn", "4h", "1/3", "2/3", 0.2547], ["Ge", "3f", 0.6009, 0, 0], ["Si", "3g", 0.3961, 0, 0.5]], "relaxed_in": "r²SCAN", "starting_structure": "a calculated one from the Materials Project"}, "ground_state": {"method": "r²SCAN", "program": "dft", "energy_above_hull_meV_per_atom": 13, "magnetic_order": "ferromagnetic"}, "notes_on_the_results": {"notes": ["By Löwdin's projections, Mn1's d orbitals hold 5.75 electrons, and dxy + dx²−y² − (dxz + dyz)/2 − dz² is −0.07, with z along the axis of Vzz; Mn2's d orbitals hold 5.76 electrons, and dxy + dx²−y² − (dxz + dyz)/2 − dz² is −0.09, with z along the axis of Vzz; Mn3's d orbitals hold 5.97 electrons, and dxy + dx²−y² − (dxz + dyz)/2 − dz² is −0.11, with z along the axis of Vzz. These counts move charge from anions to cations, so they compare only between sites with like neighbours, and to about 0.03 electron. A positive imbalance makes Vzz more positive, but uneven p orbitals, which aren't counted, often outweigh it.", "At Ge and Si, a coarser mesh of k-points may change the gradient by up to a quarter, or by 0.04 × 10²¹ V/m² where it is small.", "Where the asymmetry is near 1, Vzz's sign and axis say little."]}, "run_times": {"this_property": ["r²SCAN single point with electric field gradients, 2 runs (16 atoms, spin-polarised): 46 s (490 k-points) and 81 s (1,053 k-points) on 16 vCPUs (AMD EPYC).", "r²SCAN single point (16 atoms, 490 k-points, spin-polarised): 58 s on 16 vCPUs (AMD EPYC).", "Together these used 49 vCPU-minutes."]}}